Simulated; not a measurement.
{"formula": "KHgF", "space_group": "P4/nmm", "property": "electric field gradients and quadrupole couplings", "method": {"name": "r²SCAN+rVV10", "program": "dft", "known_error": "These runs use's own PAW data, which differ from the ground state's."}, "notes": ["The gradients are for atoms at rest. Vzz is the tensor's principal value of largest size. A coupling is the size of eQVzz/h, for the isotope's tabulated quadrupole moment Q (Stone, IAEA, INDC(NDS)-0833, 2021).", "Spin–orbit coupling is left out, which can move the gradients at and beside Hg. In our tests it moved some heavy elements' by next to nothing, and Bi's in Bi₂Se₃ by over half.", "We haven't compared a gradient at Hg with measurement, so the known error doesn't cover it.", "The remaining notes are on the crystal's structure and ground state.", "The gap in r²SCAN+rVV10 is typically 20 to 30% too narrow, by our tests.", "With spin–orbit coupling a gap in r²SCAN+rVV10 is usually too narrow, so it needn't be nearer the real one than the gap without."], "caution": "The crystal's structure or ground state is in some doubt; see the notes after the results.", "structure": {"origin_choice": 2, "cell": {"a": 3.655, "c": 10.344}, "sites": [["K", "2c", 0.25, 0.25, 0.132], ["Hg", "2c", 0.25, 0.25, 0.5962], ["F", "2c", 0.25, 0.25, 0.8797]], "relaxed_in": "r²SCAN+rVV10", "starting_structure": "a calculated one from the Alexandria database"}, "values": {"sites": {"K": {"Vzz_1e21_V_per_m2": 3.04, "asymmetry": 0.0, "isotope": "39K", "quadrupole_coupling_size_MHz": 4.44, "highest_NQR_line_MHz": 2.22}, "Hg": {"Vzz_1e21_V_per_m2": -3.16, "asymmetry": 0.0, "Vzz_axis": "along c (towards a neighbouring F)", "isotope": "201Hg", "quadrupole_coupling_size_MHz": 29.6, "highest_NQR_line_MHz": 14.8}, "F": {"Vzz_1e21_V_per_m2": 1.31, "asymmetry": 0.0}}}, "ground_state": {"method": "r²SCAN+rVV10", "program": "dft", "energy_above_hull_meV_per_atom": 107, "magnetic_order": "none"}, "notes_on_the_results": {"notes": ["The remaining notes are on the crystal's structure and ground state.", "The crystal's strongest bonds, judged by their lengths, formed layers before its relaxation, and now form a three-dimensional network."]}, "run_times": {"this_property": ["r²SCAN+rVV10 single point with electric field gradients (6 atoms, 294 k-points): 14 s on 4 vCPUs (Intel Xeon)."]}}